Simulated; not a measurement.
{"formula": "SrZnSi", "space_group": "P6_3/mmc", "property": "Bader charges", "method": {"name": "r²SCAN, with Bader's analysis of the density", "program": "our DFT code", "known_error": "In our tests on over 100 crystals, our DFT code's and VASP's mean charges of an element differed by 0.01 e in the median, and by about 0.3 e at most, in perchlorates, where our DFT code's match a calculation with all the electrons."}, "notes": ["A Bader charge is not an oxidation state: in a salt it's usually smaller, and in an alloy it also counts how the atoms share the space.", "Our own script averages the atoms' charges, and gives any maximum of the density on a bond between two like atoms of a non-metal or metalloid to those atoms.", "Electrons between the atoms, as in an electride, count as an atom's unless the density has a maximum there.", "The remaining notes are on the crystal's structure and ground state.", "A crystal with this formula and space group has been made, but this one began from another, predicted structure, and needn't have the same arrangement of atoms."], "values": {"mean_charges_e": {"Sr": 1.39, "Zn": -0.26, "Si": -1.13}, "mean_basin_volumes_Å3": {"Sr": 20.0, "Zn": 21.4, "Si": 30.4}}, "structure": {"cell": {"a": 4.248, "c": 18.353}, "sites": [["Sr", "2a", 0, 0, 0], ["Sr", "2b", 0, 0, 0.25], ["Zn", "4f", "1/3", "2/3", 0.125], ["Si", "4f", "1/3", "2/3", 0.6241]], "relaxed_in": "r²SCAN", "starting_structure": "a calculated one from the Alexandria database"}, "ground_state": {"method": "r²SCAN", "program": "our DFT code", "energy_above_hull_meV_per_atom": 13, "magnetic_order": "none"}, "notes_on_the_results": {"notes": ["The remaining notes are on the crystal's structure and ground state.", "The crystal lies 13 meV per atom above another structure of this formula, one from the Materials Project in space group P6_3/mmc too but with its atoms arranged differently."]}, "run_times": {"this_property": ["Our DFT code, r²SCAN single point with Bader charges (12 atoms, 432 k-points): 25 s on 4 vCPUs (Intel Xeon)."]}}